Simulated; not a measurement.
{"formula": "Ca4RuN4", "space_group": "P-1", "property": "Mössbauer parameters", "of": {"nucleus": "99Ru"}, "method": {"name": "r²SCAN", "program": "dft", "known_error": "In our tests its isomer shifts missed 11 measured ones by 0.06 mm/s on average, of a range of 1.9."}, "notes": ["The parameters are for atoms at rest. Velocities are for the γ ray of 89.4 keV. The coupling is eQVzz, for the excited level's tabulated quadrupole moment Q of +231 mb (Stone, IAEA, INDC(NDS)-0833, 2021).", "The isomer shift is against Ru metal, from the density at the nucleus by a straight line that is fitted to the measured shifts of 11 sites. Four of those are complex ions, which we calculated in salts of our own choice. We haven't compared this nucleus's calculated couplings with measured ones."], "caution": "The crystal's structure or ground state is in some doubt; see the notes after the results.", "values": {"sites": {"Ru": {"isomer_shift_mm_per_s": 0.12, "quadrupole_coupling_mm_per_s": 1.69, "Vzz_1e21_V_per_m2": 21.9, "asymmetry": 0.23, "Vzz_axis": "at 14° to its shortest bond (to N)"}}}, "structure": {"cell": {"a": 6.022, "b": 6.035, "c": 8.573, "alpha": 87.48, "beta": 70.16, "gamma": 69.34}, "sites": [["Ca", "2i", 0.0612, 0.2338, 0.4317], ["Ca", "2i", 0.1908, 0.2265, 0.0192], ["Ca", "2i", 0.2689, 0.7166, 0.1533], ["Ca", "2i", 0.4289, 0.2926, 0.6209], ["Ru", "2i", 0.382, 0.8003, 0.7564], ["N", "2i", 0.1708, -0.0002, 0.6614], ["N", "2i", 0.2695, 0.554, 0.8907], ["N", "2i", 0.3008, 0.4828, 0.3829], ["N", "2i", 0.4206, 0.0232, 0.2018]], "relaxed_in": "r²SCAN", "starting_structure": "a calculated one from the Materials Project"}, "ground_state": {"method": "r²SCAN", "program": "dft", "energy_above_hull_meV_per_atom": 95, "magnetic_order": "none"}, "notes_on_the_results": {"notes": ["By Löwdin's projections, Ru's d orbitals hold 6.68 electrons, and dxy + dx²−y² − (dxz + dyz)/2 − dz² is +0.65, with z along the axis of Vzz. These counts move charge from anions to cations, so they compare only between sites with like neighbours, and to about 0.03 electron. A positive imbalance makes Vzz more positive, but uneven p orbitals, which aren't counted, often outweigh it.", "The remaining notes are on the crystal's structure and ground state.", "In r²SCAN, a gap as narrow as this crystal's is often half the real one, or less."]}, "run_times": {"this_property": ["r²SCAN single point with electric field gradients (18 atoms, 144 k-points): 17 s on 16 vCPUs (AMD EPYC).", "r²SCAN single point (18 atoms, 144 k-points): 17 s on 16 vCPUs (AMD EPYC).", "Together these used 9.1 vCPU-minutes."]}}